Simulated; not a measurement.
{"formula": "LiTlSr2Br6", "space_group": "R3", "property": "Bader charges", "method": {"name": "r²SCAN+rVV10, with Bader's analysis of the density", "program": "our DFT code", "known_error": "In our tests on over 100 crystals, our DFT code's and VASP's mean charges of an element differed by 0.01 e in the median, and by about 0.3 e at most, in perchlorates, where our DFT code's match a calculation with all the electrons."}, "notes": ["A Bader charge is not an oxidation state: in a salt it's usually smaller, and in an alloy it also counts how the atoms share the space.", "Our own script averages the atoms' charges, and gives any maximum of the density on a bond between two like atoms of a non-metal or metalloid to those atoms.", "The values leave out spin–orbit coupling.", "The remaining notes are on the crystal's structure and ground state.", "Without spin–orbit coupling, the gap in r²SCAN+rVV10 of a halide of Tl or Pb is typically about 10% too narrow.", "With spin–orbit coupling a gap in r²SCAN+rVV10 is usually too narrow, so it needn't be nearer the real one than the gap without."], "values": {"mean_charges_e": {"Li": 0.92, "Tl": 0.66, "Sr": 1.6, "Br": -0.8}, "mean_basin_volumes_Å3": {"Li": 4.2, "Tl": 32.5, "Sr": 19.8, "Br": 43.1}}, "structure": {"cell": {"a": 7.596, "c": 20.472}, "sites": [["Li", "3a", 0, 0, 0], ["Tl", "3a", 0, 0, 0.4845], ["Sr", "3a", 0, 0, 0.1946], ["Sr", "3a", 0, 0, 0.6813], ["Br", "9b", 0.0256, 0.3449, 0.5964], ["Br", "9b", 0.0624, 0.6952, 0.7555]], "relaxed_in": "r²SCAN+rVV10", "starting_structure": "a calculated one from the Alexandria database"}, "ground_state": {"method": "r²SCAN+rVV10", "program": "our DFT code", "energy_above_hull_meV_per_atom": 81, "magnetic_order": "none"}, "run_times": {"this_property": ["Our DFT code, r²SCAN+rVV10 single point with Bader charges (10 atoms, 5×5×5 k-mesh): 56 s on 4 vCPUs (Intel Xeon)."]}}